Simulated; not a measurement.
{"formula": "YAg2Zn3", "space_group": "P6/mmm", "property": "surface energy and work function", "of": {"face": "(1 0 -1 0)", "terminations": ["YZn, with Ag at 1.53 Å beneath it as cut", "Ag, with 2 Zn at 0.76 Å beneath it as cut"]}, "method": {"name": "r²SCAN on a slab", "program": "dft", "known_error": "In our r²SCAN tests, work functions were 0.2 eV too low on average and up to 0.7 (37 faces of 16 crystals), and five elements' mean surface energies within 21% of measurement; compounds' are untested."}, "notes": ["The surface stress is rough: in our test on one face of a metal, it went from 0.8 to 1.9 N/m with the mesh and the thickness.", "The slab's two sides differ, so its energy and stress are their means, and any pair of numbers is in the order of the terminations.", "The slab is bare and stoichiometric. A learned potential (PET-OMat) chose its cut and starting positions, from which r²SCAN relaxed it, with its middle held. A reconstruction may have been missed, and no other thickness was tried."], "values": {"mean_surface_energy_J_per_m2": 1.18, "work_function_eV": [3.35, 3.9], "mean_tensile_surface_stress_averaged_over_directions_N_per_m": 0.5, "outer_atoms_move_out_from_slab_middle_A": [{"Y": -0.15, "Zn": 0.0}, {"Ag": -0.14}]}, "structure": {"cell": {"a": 5.294, "c": 4.429}, "sites": [["Y", "1a", 0, 0, 0], ["Ag", "2c", "1/3", "2/3", 0], ["Zn", "3g", 0.5, 0, 0.5]], "relaxed_in": "r²SCAN", "starting_structure": "a calculated one from the Alexandria database", "slab": {"atoms": 18, "thickness_A": 13.8, "surface_cell": {"a": 4.43, "b": 5.29, "gamma": 90.0}}}, "ground_state": {"method": "r²SCAN", "program": "dft", "energy_above_hull_meV_per_atom": 14, "magnetic_order": "none"}, "notes_on_the_results": {"notes": ["The cut breaks 17.1 Y–Zn (3.45 Å), 12.8 Y–Ag (3.06 Å), 8.5 Ag–Zn (2.69 Å), 8.5 Zn–Zn (2.65 Å) and 4.3 Ag–Ag (3.06 Å) bonds per nm², for the two new faces together.", "Another cut of this face gives 1.24 J/m², as the mean of its two sides."]}, "run_times": {"this_property": ["The learned potential PET-OMat, first guess at the structure, which DFT may not use (6 atoms): 9 s on 4 vCPUs (Intel Xeon).", "The learned potential PET-OMat, screening and relaxations of candidate slabs, 4 runs (at most 112 atoms): from 42 s (1 face) to 3.9 min (12 faces) on 16 vCPUs (Intel Xeon), summing to 6.5 min.", "r²SCAN relaxation in a fixed cell, 7 runs (cell with vacuum): from 21 s (18 atoms, 63 k-points, 4 steps) to 4.5 min (60 atoms, 24 k-points, 9 steps) on 16 vCPUs, summing to 8.9 min.", "r²SCAN single point, 11 runs: from 16 s (12 atoms, 990 k-points) to 3.6 min (60 atoms, 48 k-points, cell with vacuum) on 16 vCPUs, summing to 13 min.", "r²SCAN single point, 3 runs (6 atoms): from 12 s (1,815 k-points) to 37 s (2,541 k-points) on 4 vCPUs, summing to 83 s.", "Together these used 7.6 vCPU-hours.", "These runs were for 7 cuts of its faces together."]}}